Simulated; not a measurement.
{"material": "amorphous SiO₂/largely crystalline HfO₂ with an oxide layer of 50% Ca and 50% U", "family": "dipole layers between amorphous silica and largely crystalline hafnia", "design": {"dopant": "U", "codopant": "Ca", "share": 50}, "added_cations_1e14_per_cm2": {"Ca": 3.63, "U": 3.63}, "method": "Learned potentials made this structure. NEP89 quenched the two films, and PET-MAD relaxed them, and then, with every mass set to 25 u, melted the middle of the stack at 5000 K, held it at 3200 K for 4.5 ps, cooled it to 1400 K in 9 ps and then to 100 K, and relaxed it. r²SCAN at 500 eV (PAW, Γ point, dipole correction) then relaxed it for up to 12 steps, towards 0.12 eV/Å. Atoms tagged 0 stayed where the potentials put them, and those tagged 2 moved as one body. The undoped stacks' and crystalline oxides' values were calculated beforehand in the DFT code, with the same PAW files. A threshold shift is the vacuum step of a blank, which is the same stack with a layer of HfO₂, less this stack's.", "check_against_measurements": "This method missed its check: for six elements, differences between mean shifts were 0.32 V off, where 0.25 was allowed and predicting no change gives 0.44. That supports a large change's direction, and not its size. The other quantities are unchecked. No measured shift was compared for Ca. No measured shift was compared for U.", "limits": "There is no silicon channel, gate metal or fixed charge, and the layer was put at the interface by hand. The potentials have no explicit long-range electrostatics. PET-MAD's energies favour large dipoles more than r²SCAN's do, so it probably exaggerates differences between layers. The slab's free faces can set its gap. The melt's height is fixed by an assumed volume for each oxide, which the added thickness mostly repeats.", "note": "This is one small glass. Its step scatters from glass to glass by 0.6 to 1.2 V, depending on the layer, so only the mean of many is a prediction. A state's shares are as the DFT code divides it among the atoms, and another division would give other shares.", "zero_of_the_shifts": "The blank only adds HfO₂ to HfO₂, which should shift nothing, yet its vacuum step lies 0.26 ± 0.05 V from that of the stack with no layer, for an unknown cause. So the zero of these shifts is unsure by about that much, and those from the blank were mostly more negative than the measured ones.", "threshold_shift_of_all_cells_V": {"mean": -0.321, "standard_error": 0.074, "cells": 124, "mean_from_the_stack_with_no_layer": -0.041}, "r2SCAN": {"vacuum_step_hafnia_less_silica_eV": -1.831, "slab_gap_eV": 0.858, "highest_filled_state_shares": {"O": 0.94, "Si": 0.04, "Hf": 0.0, "Ca": 0.02, "U": 0.0}, "lowest_empty_state_shares": {"O": 0.11, "Si": 0.0, "Hf": 0.01, "Ca": 0.0, "U": 0.88}, "threshold_shift_V": 0.002, "largest_force_left_eV_per_angstrom": 0.063, "dopants": {"Ca": {"effective_coordination_number": 4.92, "oxygen_bond_angstrom": 2.363, "share_of_its_oxygens_on_Si": 0.5, "share_of_its_oxygens_on_Hf": 0.5}, "U": {"effective_coordination_number": 3.7, "oxygen_bond_angstrom": 1.956, "share_of_its_oxygens_on_Si": 0.28, "share_of_its_oxygens_on_Hf": 0.44}}, "Si_O_Si_bridges": 40, "oxygens_on_one_Si": 16, "O_O_bonds": 0}, "structure_from_the_learned_potentials": {"cell_angstrom": [10.5, 10.5, 30.0], "elements": "O O Si O O Si O O O O Si Si O Si O O Si Si Si O Si O O O Si Si O O O O Si Si O O O O Si O O O O O Si O Si Si O Si O O O O Si O O O O O O O O Si O Si Si Si O O Si O O O O O Hf O O O O O O Hf Hf Hf Hf O Hf Hf O O O O O O O Hf O Hf O O O O O O Hf O Hf Hf O O Hf O Hf O O O O O Hf Hf Hf O O Hf O O O Hf O O O Hf Hf O O Hf O O O O Hf Hf O O O O O Ca O O U O O U O O O Ca O U O O U O O O Ca Ca", "tags": "100111001101111001110010100101000110100000010100001100010110011111110101211221212111122111112222212112211222112221221111111122221112212212112222111111111111111111111111", "positions_angstrom": [[9.106, 7.999, 11.722], [4.109, 6.675, 7.577], [1.584, 4.051, 8.1], [4.665, 4.092, 13.357], [7.054, 4.539, 16.192], [2.401, 3.478, 10.842], [2.352, 7.379, 5.824], [8.678, 5.124, 7.717], [5.203, 2.108, 11.746], [8.234, 3.717, 9.652], [1.629, 8.667, 6.544], [5.065, 3.74, 11.83], [6.436, 4.449, 11.367], [1.077, 8.34, 9.666], [6.499, 6.34, 13.792], [1.655, 8.47, 8.171], [7.398, 9.168, 8.633], [9.542, 6.603, 10.996], [6.226, 8.58, 15.988], [7.064, 1.353, 13.484], [3.836, 0.393, 6.402], [2.869, 3.189, 7.632], [2.379, 1.913, 10.802], [0.127, 3.354, 7.936], [1.031, 5.368, 12.857], [7.943, 5.652, 6.353], [7.91, 9.407, 5.533], [2.355, 8.475, 10.682], [6.96, 10.434, 7.713], [0.208, 6.973, 9.918], [5.672, 6.67, 7.997], [6.789, 10.482, 6.092], [5.194, 10.15, 5.852], [3.073, 9.013, 13.16], [4.441, 7.192, 11.834], [5.534, 3.272, 6.758], [9.25, 9.48, 11.017], [0.074, 8.82, 6.056], [6.182, 8.06, 8.692], [6.534, 6.389, 6.666], [7.602, 4.289, 5.481], [2.514, 9.981, 6.15], [3.943, 3.288, 6.403], [4.49, 0.778, 14.02], [9.007, 8.393, 6.259], [2.999, 7.773, 12.049], [3.984, 0.674, 8.008], [2.973, 6.073, 6.571], [8.116, 2.613, 7.384], [3.692, 1.853, 5.648], [3.914, 4.112, 10.786], [1.627, 4.313, 9.692], [9.042, 3.619, 8.232], [3.614, 4.779, 5.749], [7.008, 1.477, 5.448], [10.109, 5.56, 12.075], [8.846, 6.849, 5.706], [1.806, 4.054, 12.278], [10.38, 0.799, 17.509], [8.65, 8.45, 7.857], [5.913, 5.393, 8.965], [4.08, 9.683, 14.201], [5.671, 9.666, 17.116], [8.318, 7.909, 20.829], [5.7, 0.948, 12.788], [7.15, 4.904, 9.996], [0.032, 9.545, 10.027], [9.29, 10.436, 12.255], [7.038, 2.917, 6.218], [7.852, 9.575, 10.129], [1.665, 5.462, 7.322], [5.504, 10.089, 11.963], [0.459, 6.044, 24.546], [0.898, 4.936, 14.408], [7.638, 1.784, 20.456], [8.099, 7.785, 22.537], [5.378, 0.79, 22.732], [3.915, 2.457, 20.874], [8.143, 2.533, 24.491], [10.221, 3.386, 16.754], [0.453, 2.544, 24.551], [9.492, 7.907, 16.381], [5.513, 9.317, 19.247], [10.15, 2.535, 18.879], [6.386, 3.596, 17.773], [0.452, 9.547, 24.552], [6.851, 4.284, 24.119], [10.284, 6.192, 18.907], [1.678, 9.472, 20.527], [3.302, 9.747, 15.66], [4.243, 9.491, 20.88], [3.209, 6.87, 15.697], [8.099, 4.282, 22.533], [8.143, 9.53, 24.497], [5.378, 4.29, 22.729], [1.601, 7.795, 24.123], [0.128, 0.792, 22.735], [4.161, 0.83, 16.822], [2.849, 7.801, 22.536], [6.464, 3.449, 20.106], [5.875, 7.082, 16.384], [8.099, 0.782, 22.539], [5.378, 7.793, 22.731], [9.413, 2.627, 20.877], [0.821, 0.528, 15.775], [0.126, 7.794, 22.736], [4.263, 2.54, 23.018], [6.849, 7.785, 24.122], [6.969, 8.126, 20.004], [0.656, 6.58, 16.861], [1.599, 0.794, 24.126], [8.148, 6.029, 24.492], [9.514, 2.539, 23.02], [5.801, 1.951, 16.879], [5.702, 2.538, 24.546], [2.894, 9.546, 24.496], [1.185, 1.379, 19.656], [0.294, 4.37, 19.186], [4.662, 4.229, 20.354], [2.938, 7.771, 20.398], [0.064, 9.964, 19.296], [8.855, 6.086, 17.479], [1.72, 9.406, 17.88], [2.858, 0.717, 20.413], [2.85, 4.293, 22.533], [2.9, 6.045, 24.487], [2.897, 2.548, 24.494], [9.516, 6.039, 23.02], [3.901, 0.434, 18.701], [3.968, 8.022, 18.664], [4.135, 6.12, 20.904], [9.512, 9.542, 23.023], [6.848, 0.785, 24.123], [6.448, 0.48, 19.551], [5.706, 6.038, 24.543], [4.266, 6.041, 23.014], [9.157, 6.523, 20.639], [0.128, 4.289, 22.735], [8.983, 0.663, 19.422], [2.492, 1.702, 16.297], [1.604, 4.292, 24.121], [4.262, 9.542, 23.021], [5.701, 9.538, 24.549], [2.849, 0.799, 22.539], [4.264, 4.396, 15.877], [0.521, 8.994, 15.644], [0.897, 1.606, 14.105], [3.856, 0.479, 10.128], [4.691, 4.417, 18.464], [8.119, 2.708, 18.37], [2.37, 7.917, 16.932], [9.431, 2.618, 11.858], [9.688, 8.414, 18.349], [5.408, 5.463, 14.952], [9.101, 6.537, 14.887], [9.241, 0.816, 15.163], [8.809, 3.65, 14.303], [7.936, 0.66, 17.145], [9.338, 9.174, 20.918], [9.258, 1.739, 13.407], [1.89, 6.721, 12.617], [7.804, 8.954, 15.994], [9.509, 4.834, 15.729], [1.597, 6.968, 19.256], [5.499, 8.901, 14.525], [8.083, 6.197, 10.38], [6.417, 8.03, 12.07], [2.555, 3.158, 14.392]]}, "structure_after_r2SCAN": {"cell_angstrom": [10.5, 10.5, 30.0], "elements": "O O Si O O Si O O O O Si Si O Si O O Si Si Si O Si O O O Si Si O O O O Si Si O O O O Si O O O O O Si O Si Si O Si O O O O Si O O O O O O O O Si O Si Si Si O O Si O O O O O Hf O O O O O O Hf Hf Hf Hf O Hf Hf O O O O O O O Hf O Hf O O O O O O Hf O Hf Hf O O Hf O Hf O O O O O Hf Hf Hf O O Hf O O O Hf O O O Hf Hf O O Hf O O O O Hf Hf O O O O O Ca O O U O O U O O O Ca O U O O U O O O Ca Ca", "tags": "100111001101111001110010100101000110100000010100001100010110011111110101211221212111122111112222212112211222112221221111111122221112212212112222111111111111111111111111", "positions_angstrom": [[9.092, 8.052, 11.72], [4.109, 6.675, 7.577], [1.584, 4.051, 8.1], [4.714, 4.14, 13.336], [6.763, 4.88, 16.017], [2.389, 3.633, 10.89], [2.352, 7.379, 5.824], [8.678, 5.124, 7.717], [5.235, 2.193, 11.594], [8.242, 3.743, 9.656], [1.629, 8.667, 6.544], [5.081, 3.811, 11.797], [6.454, 4.534, 11.364], [1.085, 8.305, 9.663], [6.509, 6.59, 13.696], [1.655, 8.47, 8.171], [7.398, 9.168, 8.633], [9.477, 6.662, 10.966], [5.97, 8.863, 15.939], [6.978, 1.298, 13.38], [3.836, 0.393, 6.402], [2.869, 3.189, 7.632], [2.369, 2.069, 10.948], [0.127, 3.354, 7.936], [0.856, 5.503, 12.879], [7.943, 5.652, 6.353], [7.91, 9.407, 5.533], [2.386, 8.338, 10.668], [6.96, 10.434, 7.713], [0.167, 6.97, 9.898], [5.672, 6.67, 7.997], [6.789, 10.482, 6.092], [5.194, 10.15, 5.852], [2.849, 9.246, 13.075], [4.244, 7.154, 12.345], [5.534, 3.272, 6.758], [9.266, 9.523, 11.012], [0.074, 8.82, 6.056], [6.182, 8.06, 8.692], [6.534, 6.389, 6.666], [7.602, 4.289, 5.481], [2.514, 9.981, 6.15], [3.943, 3.288, 6.403], [4.341, 0.963, 13.804], [9.007, 8.393, 6.259], [2.819, 7.847, 12.192], [3.984, 0.674, 8.008], [2.973, 6.073, 6.571], [8.116, 2.613, 7.384], [3.692, 1.853, 5.648], [3.906, 4.252, 10.801], [1.617, 4.366, 9.681], [9.042, 3.619, 8.232], [3.614, 4.779, 5.749], [7.008, 1.477, 5.448], [9.965, 5.583, 12.045], [8.846, 6.849, 5.706], [1.794, 4.31, 12.285], [10.162, 1.222, 17.447], [8.65, 8.45, 7.857], [5.913, 5.393, 8.965], [3.837, 9.934, 14.124], [5.414, 9.986, 17.03], [8.068, 8.388, 20.755], [5.607, 0.994, 12.642], [7.163, 4.935, 9.977], [0.082, 9.538, 10.06], [9.298, 10.545, 12.196], [7.038, 2.917, 6.218], [7.864, 9.594, 10.118], [1.665, 5.462, 7.322], [5.381, 10.146, 11.794], [0.196, 6.557, 24.464], [0.673, 5.039, 14.41], [7.388, 2.264, 20.341], [7.836, 8.298, 22.455], [5.115, 1.303, 22.65], [3.667, 2.95, 20.792], [7.88, 3.046, 24.409], [9.952, 3.758, 16.732], [0.19, 3.057, 24.469], [9.254, 8.244, 16.241], [5.259, 9.77, 19.19], [9.913, 2.991, 18.794], [6.104, 3.999, 17.656], [0.188, 10.059, 24.47], [6.588, 4.797, 24.036], [10.038, 6.61, 18.821], [1.449, 9.978, 20.426], [3.029, 10.123, 15.553], [4.01, 9.978, 20.812], [2.951, 7.312, 15.61], [7.836, 4.795, 22.451], [7.88, 10.043, 24.415], [5.115, 4.802, 22.646], [1.338, 8.308, 24.041], [-0.135, 1.305, 22.653], [3.972, 1.166, 16.774], [2.586, 8.314, 22.454], [6.189, 3.927, 19.984], [5.64, 7.354, 16.314], [7.836, 1.294, 22.457], [5.115, 8.306, 22.648], [9.121, 3.138, 20.788], [0.688, 0.802, 15.795], [-0.137, 8.307, 22.654], [4.0, 3.053, 22.936], [6.586, 8.298, 24.04], [6.707, 8.58, 19.944], [0.471, 6.958, 16.83], [1.336, 1.307, 24.044], [7.885, 6.542, 24.41], [9.251, 3.052, 22.938], [5.554, 2.333, 16.778], [5.439, 3.051, 24.464], [2.631, 10.059, 24.414], [0.964, 1.88, 19.563], [0.09, 4.824, 19.139], [4.391, 4.71, 20.232], [2.677, 8.261, 20.329], [-0.163, 10.4, 19.188], [8.653, 6.445, 17.32], [1.505, 9.92, 17.732], [2.611, 1.22, 20.334], [2.587, 4.805, 22.45], [2.636, 6.558, 24.405], [2.634, 3.06, 24.412], [9.253, 6.551, 22.938], [3.707, 0.876, 18.659], [3.7, 8.483, 18.594], [3.871, 6.608, 20.809], [9.249, 10.054, 22.941], [6.585, 1.298, 24.041], [6.294, 0.896, 19.366], [5.443, 6.551, 24.46], [4.003, 6.554, 22.932], [8.899, 7.002, 20.549], [-0.135, 4.802, 22.652], [8.802, 1.148, 19.38], [2.326, 2.058, 16.272], [1.341, 4.805, 24.039], [3.999, 10.055, 22.939], [5.438, 10.05, 24.467], [2.586, 1.312, 22.457], [3.979, 4.875, 15.65], [0.356, 9.266, 15.566], [0.759, 1.817, 14.094], [3.792, 0.644, 10.108], [4.366, 4.754, 18.33], [7.841, 3.126, 18.286], [2.101, 8.312, 16.865], [9.404, 2.734, 11.864], [9.453, 8.866, 18.187], [5.191, 5.848, 14.712], [9.005, 6.842, 14.745], [9.11, 0.949, 15.142], [8.587, 3.78, 14.281], [7.728, 1.012, 17.127], [9.089, 9.647, 20.819], [9.142, 1.829, 13.375], [1.594, 6.938, 12.743], [7.541, 9.242, 15.906], [9.207, 5.105, 15.595], [1.285, 7.505, 19.214], [5.216, 9.119, 14.489], [8.036, 6.279, 10.314], [6.252, 8.084, 11.909], [2.449, 3.37, 14.357]]}, "run_times": ["melt and quench of 2 cells with the learned potential PET-MAD, 64 runs (168 atoms): 3,967 to 7,503 s each on 4 vCPUs (AMD EPYC).", "r²SCAN relaxation, 128 runs (168 atoms): 435 to 2,648 s each on 16 vCPUs (AMD EPYC, Intel Xeon).", "HSE06 single point, 4 runs (168 atoms): 721 to 2,052 s each on 16 vCPUs (AMD EPYC, Intel Xeon)."]}